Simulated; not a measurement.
{"formula": "Sr3Au2Al7", "space_group": "R-3m", "property": "Bader charges", "method": {"name": "r²SCAN, with Bader's analysis of the density", "program": "our DFT code", "known_error": "In our tests on over 100 crystals, our DFT code's and VASP's mean charges of an element differed by 0.01 e in the median, and by about 0.3 e at most, in perchlorates, where our DFT code's match a calculation with all the electrons."}, "notes": ["Sites are numbered by element in the order of the structure's list, and are given only where an element's atoms differ by 0.05 e or more.", "A Bader charge is not an oxidation state: in a salt it's usually smaller, and in an alloy it also counts how the atoms share the space.", "Our own script averages the atoms' charges, and gives any maximum of the density on a bond between two like atoms of a non-metal or metalloid to those atoms.", "Electrons between the atoms, as in an electride, count as an atom's unless the density has a maximum there.", "The values leave out spin–orbit coupling."], "values": {"mean_charges_e": {"Sr": 1.27, "Au": -2.23, "Al": 0.09}, "charges_of_unlike_sites_e": {"Sr1": 1.38, "Sr2": 1.21, "Al1": -0.46, "Al2": 0.19}, "mean_basin_volumes_Å3": {"Sr": 19.2, "Au": 30.6, "Al": 20.3}}, "structure": {"cell": {"a": 5.78, "c": 27.023}, "sites": [["Sr", "3a", 0, 0, 0], ["Sr", "6c", 0, 0, 0.1439], ["Au", "6c", 0, 0, 0.3365], ["Al", "3b", 0, 0, 0.5], ["Al", "18h", 0.1633, 0.8367, 0.2548]], "relaxed_in": "r²SCAN", "starting_structure": "a calculated one from the Alexandria database"}, "ground_state": {"method": "r²SCAN", "program": "our DFT code", "energy_above_hull_meV_per_atom": 61, "magnetic_order": "none"}, "run_times": {"this_property": ["Our DFT code, r²SCAN single point with Bader charges (12 atoms, 392 k-points): 25 s on 4 vCPUs (AMD EPYC)."]}}